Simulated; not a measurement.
{"formula": "KYbO2", "space_group": "P6_3/mmc", "property": "electric field gradients and quadrupole couplings", "method": {"name": "r²SCAN", "program": "dft", "known_error": "In our tests on 74 crystals, none a known magnet or with a U, 83 quadrupole couplings lay typically 10% from the measured ones, but small ones can be far off, and in four salts with nearly degenerate d orbitals Fe's Mössbauer splittings were mostly 1.6 to 3 times too large."}, "notes": ["The gradients are for atoms at rest. Vzz is the tensor's principal value of largest size. A coupling is the size of eQVzz/h, for the isotope's tabulated quadrupole moment Q (Stone, IAEA, INDC(NDS)-0833, 2021).", "Spin–orbit coupling is left out, which can move the gradients at and beside Yb. In our tests it moved some heavy elements' by next to nothing, and Bi's in Bi₂Se₃ by over half.", "The gradients are those of the magnetic state, whose order, uneven filling of the orbitals or slight distortion can give a site a gradient or an asymmetry that the structure's symmetry forbids. Where it makes a site's atoms differ, the largest is given. An NQR line leaves out the hyperfine field of that order, which would split it.", "The remaining notes are on the crystal's structure and ground state.", "r²SCAN binds trivalent Yb too weakly, by about 0.6 eV for each Yb atom beyond its usual error, and divalent YbCl₂ by 0.4, in our tests against measurement. It also puts Yb's filled 4f levels too high, which narrows the gap of a compound of divalent Yb or closes it.", "Beside the open 4f shell of trivalent Ce, Eu or Yb, the gap in r²SCAN usually opens at the 4f levels, and was 4 to 8 times too narrow in our tests on five oxides.", "With spin–orbit coupling a gap in r²SCAN is usually too narrow, so it needn't be nearer the real one than the gap without.", "r²SCAN can choose the wrong magnetic order, or give one to a crystal that really has none."], "caution": "The crystal's structure or ground state is in some doubt; see the notes after the results.", "structure": {"cell": {"a": 3.394, "c": 12.323}, "sites": [["K", "2c", "1/3", "2/3", 0.25], ["Yb", "2a", 0, 0, 0], ["O", "4f", "1/3", "2/3", 0.5918]], "relaxed_in": "r²SCAN", "starting_structure": "a guess, made by putting other elements into another crystal's structure, and relaxing or resizing it with learned potentials"}, "values": {"sites": {"K": {"Vzz_1e21_V_per_m2": -4.8, "asymmetry": 0.0, "Vzz_axis": "along c", "isotope": "39K", "quadrupole_coupling_size_MHz": 6.99, "highest_NQR_line_MHz": 3.5}, "Yb": {"Vzz_1e21_V_per_m2": null}, "O": {"Vzz_1e21_V_per_m2": 0.73, "asymmetry": 0.0, "isotope": "17O", "quadrupole_coupling_size_MHz": 0.453, "highest_NQR_line_MHz": 0.136}}}, "ground_state": {"method": "r²SCAN", "program": "dft", "energy_above_hull_meV_per_atom": 0, "magnetic_order": "ferromagnetic", "kind_of_order_is_decided_in_this_method": false}, "notes_on_the_results": {"notes": ["In 10²¹ V/m², Vzz comes out as +11.5 (asymmetry 0.00) at Yb. That isn't given as a value, since the f shell may be partly filled, and this calculation can't be relied on for which of its orbitals are filled.", "The remaining notes are on the crystal's structure and ground state.", "The magnetic order is undecided, since the lowest states are too close to rank with confidence."]}, "run_times": {"this_property": ["r²SCAN single point with electric field gradients (8 atoms, 363 k-points, spin-polarised): 36 s on 4 vCPUs (Intel Xeon)."]}}